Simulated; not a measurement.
{"formula": "Mg2CdZnO4", "space_group": "I-42m", "property": "lattice thermal conductivity", "of": {"temperature_K": 600}, "method": {"name": "the phonons' Boltzmann equation with three-phonon, four-phonon and isotope scattering, and wave-like tunnelling between branches, on forces from r²SCAN", "program": "The DFT code, phono3py 4.13 and FourPhonon 1.3, with our own scripts for the force constants", "known_error": "In our test of r²SCAN near 300 K on 44 crystals that are bonded in three dimensions, it lay typically 13% above single crystals' measured values and 50% above polycrystals', and one in ten was off by a factor of 2."}, "notes": ["Mg and Cd are ordered here on sites with like surroundings, over which a real sample may mix them at random. The conductivity is the ordered model's. Scattering by disorder is left out, so the disordered alloy's may be several times lower, above all where it mixes unlike masses.", "The conductivity is a mean over directions, for the perfect lattice as it is at 0 K, whether or not that survives to this temperature.", "The force constants were fitted to the forces in 140 randomly displaced supercells, with Born charges found by perturbation theory with r²SCAN.", "The strongest bonds set the cubic forces' share, which says little of a loosely held atom.", "The carriers' medians are weighted by the heat that each mode carries, and that of the free path needn't be the product of the other two. These medians follow whichever modes still carry the heat, so more scattering can raise them.", "Branches are counted from the lowest at each wavevector.", "The phonons' mesh has 1,210 wavevectors, and a listed mode's share of the heat is that of all its equivalent wavevectors together. The modes nearest Γ also stand for the longer waves that the mesh misses, so their shares, and those of the lowest frequencies, depend on the mesh.", "Tunnelling between branches is in the conductivity, and is left out of the shares of the heat and of the medians.", "The grains' walls are taken to scatter every phonon. The values by axis within one grain have the bulk crystal's tunnelling.", "Wavevectors q are in the reciprocal axes of the conventional cell.", "The remaining notes are on the crystal's structure and ground state.", "The gap of an oxide of Zn, Cd, In or tetravalent Sn in r²SCAN is often half the real one."], "structure": {"cell": {"a": 4.707, "c": 9.241}, "sites": [["Mg", "4d", 0, 0.5, 0.25], ["Cd", "2a", 0, 0, 0], ["Zn", "2b", 0, 0, 0.5], ["O", "8i", 0.2304, 0.2304, 0.3649]], "relaxed_in": "r²SCAN", "starting_structure": "a calculated one from the Alexandria database"}, "values": {"conductivity_W_per_m_K": 9.8, "conductivity_by_axis_W_per_m_K": {"a": 12, "b": 12, "c": 6.3}, "isotopically_pure_conductivity_W_per_m_K": 10, "conductivity_in_100_nm_grains_W_per_m_K": 6.8, "conductivity_by_axis_within_one_100_nm_grain_W_per_m_K": {"a": 8.2, "b": 8.2, "c": 4.0}, "frequency_below_which_heat_is_carried_in_100_nm_grains_cm-1": {"50%": 118, "90%": 264}, "percent_of_heat_by_the_lowest_three_branches_in_100_nm_grains": 50, "lattice_thermal_diffusivity_mm2_per_s": 3.3, "isochoric_heat_capacity_MJ_per_m3_K": 3.02, "heat_carriers": {"median_free_path_nm": 25, "median_speed_km_per_s": 3.5, "median_lifetime_ps": 8.6, "percent_of_heat_capacity_that_carries_half_the_heat": 1.7}, "frequency_below_which_heat_is_carried_cm-1": {"50%": 71, "90%": 245}, "percent_of_heat_by_frequency_cm-1": {"0 to 50": 30, "50 to 100": 33, "100 to 150": 3, "150 to 200": 11, "200 to 250": 14, "250 to 300": 4, "over 300": 5}, "percent_of_heat_by_branch": {"1": 22, "2": 25, "3": 16, "4": 2, "5": 1, "6": 1, "7 to 24": 33}, "modes_that_carry_the_most_heat": [{"branch": 2, "at": "q = (1/11, 0, 0)", "equivalent_wavevectors": 4, "frequency_cm-1": 23, "speed_km_per_s": 3.5, "lifetime_ps": 160, "percent_of_heat": 4.9}, {"branch": 1, "at": "q = (1/11, 0, 0)", "equivalent_wavevectors": 4, "frequency_cm-1": 19, "speed_km_per_s": 3.0, "lifetime_ps": 140, "percent_of_heat": 3.2}, {"branch": 3, "at": "q = (1/11, 0, 0)", "equivalent_wavevectors": 4, "frequency_cm-1": 36, "speed_km_per_s": 5.5, "lifetime_ps": 43, "percent_of_heat": 3.2}, {"branch": 3, "at": "q = (1/11, 0, 1/5)", "equivalent_wavevectors": 8, "frequency_cm-1": 58, "speed_km_per_s": 5.6, "lifetime_ps": 21, "percent_of_heat": 3.0}, {"branch": 2, "at": "q = (1/11, 0, 1/5)", "equivalent_wavevectors": 8, "frequency_cm-1": 38, "speed_km_per_s": 3.6, "lifetime_ps": 32, "percent_of_heat": 1.9}, {"branch": 3, "at": "q = (1/11, 1/11, 0)", "equivalent_wavevectors": 4, "frequency_cm-1": 54, "speed_km_per_s": 5.5, "lifetime_ps": 26, "percent_of_heat": 1.7}, {"branch": 3, "at": "q = (0, 0, 1/5)", "equivalent_wavevectors": 2, "frequency_cm-1": 39, "speed_km_per_s": 5.3, "lifetime_ps": 39, "percent_of_heat": 1.6}, {"branch": 3, "at": "q = (1/11, 1/11, 1/5)", "equivalent_wavevectors": 8, "frequency_cm-1": 76, "speed_km_per_s": 5.4, "lifetime_ps": 12, "percent_of_heat": 1.4}], "heat_capacity_weighted_anharmonic_linewidth_percent_of_frequency": 2.2, "cubic_forces_at_classical_thermal_displacements_percent_of_harmonic": 29, "four_phonon_percent_of_heat_carrying_phonons_scattering": 14, "tunnelling_percent_of_conductivity": 4}, "ground_state": {"method": "r²SCAN", "program": "dft", "energy_above_hull_meV_per_atom": 99, "magnetic_order": "none"}, "notes_on_the_results": {"notes": ["The conductivity would be 17% higher without four-phonon scattering, and 4% lower in the relaxation-time approximation.", "Our own correction for the longest sound waves, which phono3py's mesh samples poorly, gives 10% of the conductivity.", "Tunnelling isn't calculated again for the mean values without four-phonon scattering, with one isotope of each element and in grains, but is held at 0.39 W/(m K).", "By the fitted force constants, the lowest optical mode at Γ is 130 cm⁻¹, moving the atoms mostly along c, with 49% of its kinetic energy on Cd and 41% on Zn; and the lowest mode of the waves that double the cell, at q = (1/2, 1/2, 0), is 72 cm⁻¹, moving the atoms mostly perpendicular to c, with 81% of its kinetic energy on Cd and 10% on O.", "A separate calculation of its harmonic spectrum, by frozen waves, found no imaginary mode at its own wavevectors."]}, "run_times": {"this_property": ["Drawing of randomly displaced supercells: 1 s on 4 vCPUs (Intel Xeon).", "r²SCAN single point, 134 runs: from 8 s (24 atoms, 18 k-points) to 32 s (40 atoms, 12 k-points) on 4 vCPUs (AMD EPYC), summing to 42 min.", "r²SCAN single point, 10 runs: from 10 s (24 atoms, 48 k-points) to 20 s (40 atoms, 36 k-points) on 16 vCPUs (AMD EPYC), summing to 2.2 min.", "r²SCAN DFPT permittivity and Born charges with their ground state (8 atoms, 128 k-points, further k-points of its own for the field's response): 32 s on 4 vCPUs (AMD EPYC).", "phono3py and FourPhonon, phonon Boltzmann transport with three-phonon scattering and randomly sampled four-phonon processes, after a fit of force constants to given forces (8 atoms, 1,210 three-phonon q-points): 3.5 min on 16 vCPUs (AMD EPYC).", "Together these used 4.4 vCPU-hours."]}}